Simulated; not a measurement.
{"title": "CH₃* + H* → CH₄(g), at two neighbouring top atoms (Ga–CH₃ and Ga–H) on otherwise H-covered GaN(0001), strained by +1.5% in its plane", "sort": "recombinative desorption", "process": "epitaxy on GaN from the vapour, or its doping, pretreatment or contamination", "equation": "CH₃* + H* → CH₄(g)", "surface": "H-covered GaN(0001), strained by +1.5% in its plane: the face that ends in Ga. Three top atoms in four bear H, except at the reacting site. The site is two neighbouring top atoms (Ga and Ga), of which the first bears CH₃ and the second H. In the equation, * marks a group on the surface.", "series": [{"series": "recombinative desorption, as the strain changes (reaction: CH₃* + H* → CH₄(g); crystal: GaN; face: (0001); cover of the other sites: H; at two neighbouring top atoms (Ga–CH₃ and Ga–H), with one top atom in four uncovered)", "what_changes": "the strain", "here": "strained by +1.5% in its plane"}, {"series": "recombinative desorption, as the reaction changes (crystal: GaN; face: (0001); cover of the other sites: H; site: two neighbouring top atoms; strain: strained by +1.5% in its plane)", "what_changes": "the reaction", "here": "CH₃* + H* → CH₄(g), at two neighbouring top atoms (Ga–CH₃ and Ga–H), with one top atom in four uncovered"}], "method": {"slab": "The slab has 8 atomic layers, and was built, before its strain, at the bulk's r²SCAN+rVV10 lattice constants. Its lowest two layers are held, as is the underside's ending of H on three dangling bonds in four and BF₃ on the fourth. The top's reconstruction and cover were chosen, and weren't tested against others. For this record DFT relaxed all but the 45 held atoms of the slab's 129 (Ga₄₈B₃CH₂₀N₄₈F₉), in a periodic cell of 11.17 by 11.17 Å at 120° (1.08 nm²) that is 27.5 Å high.", "dft": "Plane-wave PAW DFT in our DFT code, with a cutoff of 570 eV (around which the plane waves fade out), a 2×2 mesh of k-points shifted from Γ by 0.5 and 0.5 of a step, Gaussian smearing of 0.02 eV and a dipole correction. Each gas is one molecule in a box, at the same cutoff. Structures were converged on r²SCAN+rVV10's own forces, to 0.03 eV/Å unless a doubt says otherwise, by our optimiser, in which a learned potential only chooses the next point. Each energy is then a single point with a search for lower electronic states, magnetic ones included. The values in HSE06-D3(BJ), rev-vdW-DF2 and RPBE are such single points on r²SCAN+rVV10's structures, and not those methods' own minima or saddles. RPBE has no dispersion term, so can put a state that dispersion binds, as it does a large adsorbed molecule, far too high.", "search": "Paths were searched with the potential PET-MAD (PET-MAD-S 1.6, learned from r²SCAN without spin), with D3(BJ) added. From 1 choice of reacting atoms it relaxed 95 poses with the bonds half made, tried to climb from 1 of them to saddles, and drove the bonds from 10 other starts, and found 10 paths, repeats included. 3 of the lowest paths were then tried in DFT. The record gives one that runs downhill from the gas if there is one, and otherwise the lowest, preferring those without side reactions. Each saddle has a negative curvature in DFT, and was followed down on both sides. A lower path, or another reaction altogether, may exist.", "zero_point_terms": "They are harmonic, from the vibrations of 12 atoms at and around the reacting bonds, with all the others held. Each is for r²SCAN+rVV10's own states, and needn't suit a method whose value is between others."}, "known_errors": ["This sort of step missed our check against measurements. Against 6 measured barriers to the desorption of H₂ from Si, Ge and diamond, and of HCl and HBr from Ge, with zero-point terms added and the lowest of our mechanisms for each, r²SCAN+rVV10 was off by 0.33 eV on average (15% of their mean size), and too high in 4. On the same structures the error was 0.34 eV (15%) in HSE06-D3(BJ), 0.43 eV (19%) in rev-vdW-DF2, 0.49 eV (21%) in RPBE. Of 8 differences over 0.3 eV between those cases, r²SCAN+rVV10 had the right sign in 8, and was off by 0.63 eV (39%) on average. Most of the references rest on desorption peaks with an assumed prefactor, and are uncertain by about 15%. The largest misses, on diamond, are each for one mechanism. ", "In 94 random steps of this kind, a second search with two to four times the tries found a path more than 0.1 eV lower, or one with no barrier, in 6, where barriers averaged 1.0 eV. Six slower ones hadn't ended, and neither search can find a mechanism that wasn't among its routes.", "On our structures, mostly of non-metals, VASP's single points repeated 133 of r²SCAN+rVV10's barriers to 0.008 eV on average (1% of their mean size), and 159 reaction energies to 0.012 eV (1%). A finer k-mesh moved such values by under 0.01 eV on average (under 1%), and by 0.17 eV at most.", "Energies are electronic ones, extrapolated to no smearing, with no zero-point, thermal or entropy terms and no spin–orbit coupling. They hold for this slab and coverage, and the slab's size wasn't varied for this case."], "reacting_bonds": {"site_and_mechanism": "the two groups join and leave", "bonds_to_form": ["C126–H125"], "bonds_to_break": ["Ga6–C126", "Ga3–H125"]}, "outcome": "One saddle was found on the path.", "values": [{"quantity": "barrier", "definition": "The energy of the saddle less that of the surface before the step.", "eV": {"r²SCAN+rVV10": 2.54, "HSE06-D3(BJ)": 2.63, "rev-vdW-DF2": 2.32, "RPBE": 2.37}, "agreement": "The slab's 3 methods with dispersion span 0.31 eV, or 12% of r²SCAN+rVV10's value.", "zero_point_term_to_add_eV": {"r²SCAN+rVV10": -0.08}}, {"quantity": "reverse barrier", "definition": "The energy of the saddle less that of the path's end.", "eV": {"r²SCAN+rVV10": 0.59, "HSE06-D3(BJ)": 0.65, "rev-vdW-DF2": 0.68, "RPBE": 0.78}, "agreement": "The slab's 3 methods with dispersion span 0.09 eV, or 15% of r²SCAN+rVV10's value.", "zero_point_term_to_add_eV": {"r²SCAN+rVV10": -0.12}}, {"quantity": "reaction energy", "definition": "The energy of the products apart less that of the surface before the step. It's negative where the step releases energy. The surface after is the lowest of 2 relaxed forms.", "eV": {"r²SCAN+rVV10": 2.09, "HSE06-D3(BJ)": 2.26, "rev-vdW-DF2": 1.91, "RPBE": 1.43}, "agreement": "The slab's 3 methods with dispersion agree on the sign, and span 0.35 eV, or 17% of r²SCAN+rVV10's value. RPBE, without dispersion, has the same sign as r²SCAN+rVV10.", "zero_point_term_to_add_eV": {"r²SCAN+rVV10": 0.01}}, {"quantity": "reaction energy before anything leaves", "definition": "The energy of the path's end less that of the surface before the step.", "eV": {"r²SCAN+rVV10": 1.95, "HSE06-D3(BJ)": 1.99, "rev-vdW-DF2": 1.64, "RPBE": 1.58}, "agreement": "The slab's 3 methods with dispersion agree on the sign, and span 0.35 eV, or 18% of r²SCAN+rVV10's value. RPBE, without dispersion, has the same sign as r²SCAN+rVV10.", "zero_point_term_to_add_eV": {"r²SCAN+rVV10": 0.04}}, {"quantity": "desorption energy of what leaves", "definition": "The energy of the products apart less that of the path's end. It includes the surface's relaxation afterwards, and no barrier to it was searched for.", "eV": {"r²SCAN+rVV10": 0.15, "HSE06-D3(BJ)": 0.28, "rev-vdW-DF2": 0.27, "RPBE": -0.16}, "agreement": "The slab's 3 methods with dispersion agree on the sign, and span 0.13 eV, or 87% of r²SCAN+rVV10's value. RPBE, without dispersion, has the opposite sign to r²SCAN+rVV10.", "zero_point_term_to_add_eV": {"r²SCAN+rVV10": -0.03}}], "rate_constants": {"about": "log₁₀ of rates in s⁻¹ over one saddle at one site, by harmonic transition-state theory. Each takes its method's energies, and r²SCAN+rVV10's quantum vibrations of the atoms that the zero-point terms cover, with those under 50 cm⁻¹ raised to that. The spread is that of the methods with dispersion. It isn't the whole error, since tunnelling, other paths, anharmonic motion and the other atoms' entropy are left out. None is given where a barrier is too low for the theory, or from a molecule that the method binds by under 3kT. They haven't been checked against measurements, and aren't rates of growth or etching.", "tables": [{"of": "From the surface before the step over the saddle.", "rates": [{"celsius": 700, "log10_per_second": {"r²SCAN+rVV10": 0.0, "HSE06-D3(BJ)": -0.5, "rev-vdW-DF2": 1.1, "RPBE": 0.9}, "spread_in_decades": 1.6}, {"celsius": 900, "log10_per_second": {"r²SCAN+rVV10": 2.2, "HSE06-D3(BJ)": 1.8, "rev-vdW-DF2": 3.2, "RPBE": 3.0}, "spread_in_decades": 1.4}, {"celsius": 1100, "log10_per_second": {"r²SCAN+rVV10": 3.8, "HSE06-D3(BJ)": 3.5, "rev-vdW-DF2": 4.6, "RPBE": 4.4}, "spread_in_decades": 1.1}]}]}, "states": {"about": "All of these are r²SCAN+rVV10's, unless a key names another method. An atom's number is its place in the cell, and a bonded neighbour is any atom within about 1.3 times the sum of the covalent radii, which at a saddle can be a mere contact. Energies count from the surface before the step, with any arriving gas far away. An imaginary wavenumber is from DFT's curvature along a direction that the optimiser's model gave, so its size is a lower limit. Stiff vibrations are the harmonic ones above 1300 cm⁻¹, of the atoms around the reacting bonds alone. Atoms' moments are Hirshfeld's. A slab's gap and edges are those of the whole thin slab at its k-points, surface states and underside included, so they aren't the material's own. Those points omit Γ, so they can overstate even the slab's gap, and serve only to compare states. Where a molecule has no bound empty level, its LUMO is a state of its box. The dipole is the whole cell's, and is positive where its positive end is on top.", "in_order": [{"state": "the surface before the step", "is": "a minimum", "energy_eV": 0.0, "lengths_Å": {"C126–H125": 3.32, "Ga6–C126": 1.96, "Ga3–H125": 1.55}, "stiff_vibrations_per_cm": [1444, 1448, 1986, 3027, 3104, 3131], "bonded_neighbours_Å": {"Ga3": "H125 1.55, N17 1.98, N15 2.01, N13 2.01", "Ga6": "C126 1.96, N17 1.99, N20 2.02, N16 2.02", "H125": "Ga3 1.55", "C126": "H129 1.09, H128 1.09, H127 1.09, Ga6 1.96"}, "bader_charges_e": {"Ga3": 1.49, "Ga6": 1.54, "H125": -0.37, "C126": -0.42}, "gap_eV": {"r²SCAN+rVV10": 3.17, "HSE06-D3(BJ)": 4.05}, "band_edges_from_the_vacuum_eV": {"r²SCAN+rVV10": {"highest_filled": -7.13, "lowest_empty": -3.95}, "HSE06-D3(BJ)": {"highest_filled": -7.66, "lowest_empty": -3.6}}, "dipole_e_Å": 0.65}, {"state": "the path's start", "is": "a minimum", "energy_eV": 0.0, "lengths_Å": {"C126–H125": 3.32, "Ga6–C126": 1.96, "Ga3–H125": 1.55}}, {"state": "the saddle", "is": "a saddle", "energy_eV": 2.54, "lengths_Å": {"C126–H125": 1.36, "Ga6–C126": 2.18, "Ga3–H125": 1.95}, "angles_deg": {"Ga6–C126–H125": 71, "Ga3–H125–C126": 169}, "imaginary_wavenumber_per_cm": 1111, "stiff_vibrations_per_cm": [1423, 1444, 1470, 2831, 3066, 3142], "bonded_neighbours_Å": {"Ga3": "H125 1.95, N17 2.12, N13 2.12, N15 2.13", "Ga6": "N17 1.91, N16 1.96, N20 1.98, C126 2.18", "H125": "C126 1.36, Ga3 1.95", "C126": "H127 1.09, H128 1.09, H129 1.11, H125 1.36, Ga6 2.18"}, "bader_charges_e": {"Ga3": 0.86, "Ga6": 1.63, "H125": 0.08, "C126": -0.43}, "gap_eV": {"r²SCAN+rVV10": 1.28, "HSE06-D3(BJ)": 1.84}, "dipole_e_Å": 0.83}, {"state": "the path's end", "is": "a minimum", "energy_eV": 1.95, "lengths_Å": {"C126–H125": 1.1, "Ga6–C126": 2.79, "Ga3–H125": 2.76}, "stiff_vibrations_per_cm": [1318, 1361, 1537, 1546, 2936, 3046, 3107, 3165], "bonded_neighbours_Å": {"Ga3": "N15 2.19, N13 2.21, N17 2.24", "Ga6": "N17 1.86, N16 1.92, N20 1.92", "H125": "C126 1.10", "C126": "H128 1.09, H127 1.09, H129 1.10, H125 1.10"}, "bader_charges_e": {"Ga3": 0.65, "Ga6": 1.62, "H125": 0.0, "C126": -0.07}, "gap_eV": {"r²SCAN+rVV10": 1.1, "HSE06-D3(BJ)": 1.63}, "dipole_e_Å": 0.8}, {"state": "the surface after the step", "is": "a minimum", "bonded_neighbours_Å": {"Ga3": "N17 1.99, N13 2.02, N15 2.03", "Ga6": "N17 1.99, N16 2.02, N20 2.03"}, "bader_charges_e": {"Ga3": 1.12, "Ga6": 1.12}, "moments_muB": {"cell": 0.0, "Ga3": -0.52, "Ga6": 0.52}, "gap_eV": {"r²SCAN+rVV10": 1.23, "HSE06-D3(BJ)": 1.72}, "band_edges_from_the_vacuum_eV": {"r²SCAN+rVV10": {"highest_filled": -5.26, "lowest_empty": -4.04}, "HSE06-D3(BJ)": {"highest_filled": -5.43, "lowest_empty": -3.71}}, "dipole_e_Å": 0.64}, {"state": "the leaving gas", "is": "a molecule of CH₄", "lengths_Å": {"C126–H125": 1.09}, "bonded_neighbours_Å": {"H125": "C126 1.09", "C126": "H128 1.09, H129 1.09, H127 1.09, H125 1.09"}, "bader_charges_e": {"H125": 0.0, "C126": 0.02}, "homo_lumo_gap_eV": {"r²SCAN+rVV10": 9.74, "HSE06-D3(BJ)": 10.18}}]}, "structures": {"about": "Positions in Å of the reacting groups and the atoms that hold them, with the vacuum along +z. The slab is periodic in its plane, so two bonded atoms may be printed a cell apart. The minima and saddles are r²SCAN+rVV10's.", "the path's start": "Ga3 0.94 1.63 16.46; Ga6 3.70 3.23 16.49; N13 1.85 0.00 15.72; N15 -0.93 1.60 15.72; N16 4.66 1.63 15.73; N17 1.86 3.22 15.73; N20 4.67 4.82 15.73; H125 0.88 1.58 18.00; C126 3.73 3.23 18.45; H127 3.32 4.17 18.84; H128 3.12 2.42 18.85; H129 4.75 3.12 18.82", "the saddle": "Ga3 1.01 1.65 16.70; Ga6 3.64 3.20 16.30; N13 1.84 -0.03 15.72; N15 -0.90 1.59 15.77; N16 4.65 1.62 15.73; N17 1.85 3.29 15.65; N20 4.65 4.81 15.76; H125 2.43 2.32 17.86; C126 3.49 2.94 18.46; H127 2.85 3.56 19.09; H128 3.82 2.05 18.99; H129 4.43 3.53 18.35", "the path's end": "Ga3 0.91 1.60 16.87; Ga6 3.69 3.23 16.09; N13 1.85 -0.05 15.73; N15 -0.96 1.58 15.74; N16 4.66 1.62 15.74; N17 1.86 3.28 15.72; N20 4.68 4.84 15.74; H125 2.94 2.77 18.33; C126 3.77 3.24 18.87; H127 3.34 4.00 19.52; H128 4.28 2.47 19.46; H129 4.54 3.73 18.26"}, "run_times": ["relaxations with the learned potential PET-MAD and D3(BJ) (129 atoms): 25 s on 8 vCPUs (Intel Xeon).", "search for the step's paths with the learned potential PET-MAD and D3(BJ) (129 atoms): 1,992 s on 16 vCPUs (AMD EPYC).", "r²SCAN+rVV10 relaxation in our DFT code, with the learned potential PET-MAD choosing the steps, 4 runs (124 to 129 atoms): 80 to 992 s each on 16 vCPUs (AMD EPYC, Intel Xeon).", "r²SCAN+rVV10 single point in our DFT code, with a search for lower electronic states, 8 runs (124 to 129 atoms): 142 to 561 s each on 16 vCPUs (AMD EPYC, Intel Xeon).", "r²SCAN+rVV10 search for saddles and their ends in our DFT code, with the learned potential PET-MAD choosing the steps (129 atoms): 11,680 s on 16 vCPUs (Intel Xeon).", "r²SCAN+rVV10 relaxation of a molecule in our DFT code, with the learned potential PET-MAD choosing the steps (5 atoms): 23 s on 8 vCPUs (AMD EPYC).", "r²SCAN+rVV10 single point of a molecule in our DFT code, with a search for lower electronic states (5 atoms): 25 s on 8 vCPUs (AMD EPYC).", "rev-vdW-DF2 single point of a molecule in our DFT code, with a search for lower electronic states (5 atoms): 12 s on 8 vCPUs (AMD EPYC).", "RPBE single point of a molecule in our DFT code, with a search for lower electronic states (5 atoms): 7 s on 8 vCPUs (AMD EPYC).", "HSE06-D3(BJ) single point of a molecule in our DFT code, with a search for lower electronic states (5 atoms): 12 s on 8 vCPUs (AMD EPYC).", "rev-vdW-DF2 single point in our DFT code, with a search for lower electronic states (129 atoms): 178 s on 16 vCPUs (Intel Xeon).", "RPBE single point in our DFT code, with a search for lower electronic states (129 atoms): 88 s on 16 vCPUs (AMD EPYC).", "HSE06-D3(BJ) single point in our DFT code, with a search for lower electronic states (129 atoms): 2,188 s on 16 vCPUs (Intel Xeon).", "rev-vdW-DF2 single points on 3 structures in our DFT code, with a search for lower electronic states (129 atoms): 530 s on 16 vCPUs (AMD EPYC).", "RPBE single points on 3 structures in our DFT code, with a search for lower electronic states (129 atoms): 490 s on 16 vCPUs (AMD EPYC).", "HSE06-D3(BJ) single points on 3 structures in our DFT code, with a search for lower electronic states (129 atoms): 83 s on one H100.", "r²SCAN+rVV10 force constants by finite differences in our DFT code, 4 runs (124 to 129 atoms): 1,312 to 2,897 s each on 16 vCPUs (AMD EPYC, Intel Xeon).", "r²SCAN+rVV10 force constants by finite differences in our DFT code (5 atoms): 64 s on 8 vCPUs (AMD EPYC)."]}